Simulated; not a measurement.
{"formula": "BaMnSnF6", "space_group": "P3", "property": "relaxed structure and formation energy", "method": {"name": "r²SCAN+U (U = 1.7 eV on Mn)", "program": "dft", "known_error": "On oxides and halides with a U in our tests, it missed measured formation enthalpies by 0.03 eV per atom and volumes by 1% on average. Its competing phases and elements may have used one too. Put on one zero, their energies agreed within 0.13 meV per atom in nine of ten, but about one magnetic run in fifty ended in another state."}, "notes": ["A learned potential took the relaxation's first steps, and DFT finished it. No distortion of lower symmetry was looked for, except any that an order of spins or orbitals brings, so the crystal may be unstable against one.", "The values with spin–orbit coupling rest on a further run, with no atom moved and the spins started along c. All the others leave it out.", "The hull is built from a list of measured and predicted phases of these elements, in the same method. Most of those were relaxed by a learned potential and then loosely by DFT, which in a few left the potential's cell as it was.", "The energies of the metals with a U, and of O₂, F₂ and Cl₂, each have a shift that is fitted to measured formation enthalpies.", "In our tests on fluorides of Cr and Co, the method favoured the metal's higher valence by about 0.2 eV per metal atom, which bears on the energy above the hull.", "A label such as F1 counts that element's sites, in the structure's order.", "The formation energy is relative to bcc Ba, Mn's fitted energy, grey Sn and F₂'s fitted energy.", "Our list of phases has no other structure of this formula, so none was compared.", "Its gap is called direct or indirect in the zone of the magnetic cell, which is twice as large as the crystal's primitive cell and folds its bands.", "In our tests on five chlorides and bromides, the gap in r²SCAN with a U was up to 1.5 eV too narrow. We have tested no fluoride, whose gap may be several eV too narrow.", "r²SCAN+U can choose the wrong magnetic order, or give one to a crystal that really has none."], "caution": "Some of these results are doubtful; see the notes after them.", "structure": {"cell": {"a": 6.056, "c": 4.402}, "sites": [["Ba", "1a", 0, 0, 0], ["Mn", "1b", "1/3", "2/3", 0.3502], ["Sn", "1c", "2/3", "1/3", 0.4294], ["F", "3d", 0.0827, 0.7726, 0.5275], ["F", "3d", 0.4547, 0.0252, 0.0979]], "relaxed_in": "r²SCAN+U (U = 1.7 eV on Mn)", "before_relaxation": {"source": "a calculated one from the Alexandria database", "space_group": "P3", "cell": {"a": 6.138, "c": 4.494}, "sites": [["Ba", "1a", 0, 0, 0], ["Mn", "1b", "1/3", "2/3", 0.3529], ["Sn", "1c", "2/3", "1/3", 0.4374], ["F", "3d", 0.072, 0.7594, 0.5353], ["F", "3d", 0.4441, 0.0204, 0.103]]}}, "values": {"formation_energy_eV_per_atom": -3.166, "energy_above_hull_meV_per_atom": 53, "band_gap_eV": 4.42, "gap_is_direct": true, "least_direct_gap_eV": 4.42, "density_g_per_cm3": 5.05, "volume_Å3_per_atom": 15.53, "magnetic_order": "antiferromagnetic", "kind_of_order_is_decided_in_this_method": false, "net_moment_μB_per_formula_unit": 0.0, "formation_energy_with_spin_orbit_eV_per_atom": -3.162, "band_gap_with_spin_orbit_eV": 4.39, "dimensions_of_bonding": 3, "is_polar": true, "nearest_neighbours_Å": {"Mn–F": 2.07, "Sn–F": 2.21, "Ba–F": 2.68}, "neighbours": {"Ba": "9 F (3 at 2.68, 3 at 2.71 and 3 at 2.87 Å) [3 more F at 3.41 Å]", "Mn": "6 F (3 at 2.07 and 3 at 2.21 Å) [MnF₆ octahedron, angles 76 to 107°]", "Sn": "6 F (3 at 2.21 and 3 at 2.63 Å)", "F1": "1 Mn at 2.07 Å, 1 Sn at 2.63 Å and 2 Ba at 2.68 and 2.87 Å", "F2": "1 Sn at 2.21 Å, 1 Mn at 2.21 Å (Sn–F–Mn 105°) and 1 Ba at 2.71 Å"}, "shortest_distances_of_other_pairs_Å": {"Mn–Sn": 3.51, "Ba–Mn": 3.82, "Ba–Sn": 3.97}, "lowest_mixture_of_other_formulas": [{"formula": "BaSnF4", "space_group": "P4/nmm", "share_of_atoms": 0.667, "formation_energy_eV_per_atom": -3.352, "structure_is_from": "the Materials Project"}, {"formula": "MnF2", "space_group": "P4_2/mnm", "share_of_atoms": 0.333, "formation_energy_eV_per_atom": -2.953, "structure_is_from": "the Materials Project"}], "energy_above_that_mixture_meV_per_atom": 53}, "notes_on_the_results": {"notes": ["The lowest orders that were compared lie within 1 meV per magnetic atom of each other, so in this method the crystal would order only below about 10 K, if at all, unless other pairs of spins couple more strongly.", "Through its 9 F, Ba shares faces with 2 Ba, edges with 3 Mn and 3 Sn, and corners with 3 Mn and 3 Sn. Through its 6 F, Mn shares edges with 3 Ba and 3 Sn, and corners with 3 Ba. Through its 6 F, Sn shares edges with 3 Ba and 3 Mn, and corners with 3 Ba.", "The magnetic order is undecided, since the lowest states are too close to rank with confidence.", "The gap depends on the order: in r²SCAN+U and on the same k-points, another state, with a net moment of 5.0 μB per formula unit, has a gap that is 0.05 eV narrower.", "Occupations of the d shells' natural orbitals, out of 1 for each spin, with U = 1.7 eV on Mn: Mn, majority 1.00 × 2, 0.99 × 3 and minority 0.07 × 2, 0.02 × 3."]}, "run_times": {"relaxation_and_ground_state": ["The learned potential PET-OMat, first guess at the structure, which DFT may not use (9 atoms): 13 s on 4 vCPUs (AMD EPYC).", "r²SCAN+U single point, 8 runs (spin-polarised): from 10 s (9 atoms, 80 k-points) to 31 s (9 atoms, 288 k-points) on 4 vCPUs (AMD EPYC), summing to 2.5 min.", "r²SCAN+U single point (18 atoms, 144 k-points, spin-polarised): 46 s on 16 vCPUs (AMD EPYC).", "r²SCAN+U relaxation (9 atoms, 80 k-points, spin-polarised, 7 steps): 10 s on 16 vCPUs (AMD EPYC).", "r²SCAN+U single point with band energies, 3 runs (18 atoms, spin-polarised): from 24 s (36 k-points, bands at 11 k-points) to 84 s (144 k-points, bands at 154 k-points) on 16 vCPUs (AMD EPYC), summing to 2.8 min.", "r²SCAN+U+SOC single point with band energies (18 atoms, 36 k-points, bands at 11 k-points): 1.9 min on 16 vCPUs (AMD EPYC).", "Together these used 1.7 vCPU-hours."]}}